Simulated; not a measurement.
{"formula": "Fe2Pd4Pt", "space_group": "Immm", "property": "Bader charges", "method": {"name": "r²SCAN, with Bader's analysis of the density", "program": "our DFT code", "known_error": "In our tests on over 100 crystals, our DFT code's and VASP's mean charges of an element differed by 0.01 e in the median, and by about 0.3 e at most, in perchlorates, where our DFT code's match a calculation with all the electrons."}, "notes": ["Sites are numbered by element in the order of the structure's list, and are given only where an element's atoms differ by 0.05 e or more.", "A Bader charge is not an oxidation state: in a salt it's usually smaller, and in an alloy it also counts how the atoms share the space.", "Our own script averages the atoms' charges, and gives any maximum of the density on a bond between two like atoms of a non-metal or metalloid to those atoms.", "Electrons between the atoms, as in an electride, count as an atom's unless the density has a maximum there.", "The values leave out spin–orbit coupling.", "The remaining notes are on the crystal's structure and ground state.", "r²SCAN puts the magnetic metals Cr, Fe and Co too low in energy beside many of their compounds, so one that has been made can seem unstable, most of all where that element is among its competing phases.", "r²SCAN can give a metal moments that are too large, or that the real one lacks, and can choose the wrong order."], "structure": {"cell": {"a": 2.734, "b": 4.482, "c": 16.709}, "sites": [["Fe", "4i", 0, 0, 0.136], ["Pd", "4i", 0, 0, 0.4135], ["Pd", "4j", 0.5, 0, 0.2705], ["Pt", "2b", 0, 0.5, 0.5]], "relaxed_in": "r²SCAN", "starting_structure": "a calculated one from the Alexandria database"}, "values": {"mean_charges_e": {"Fe": 0.75, "Pd": -0.24, "Pt": -0.55}, "charges_of_unlike_sites_e": {"Pd1": -0.2, "Pd2": -0.28}, "mean_basin_volumes_Å3": {"Fe": 10.7, "Pd": 15.7, "Pt": 18.1}}, "ground_state": {"method": "r²SCAN", "program": "our DFT code", "energy_above_hull_meV_per_atom": 108, "magnetic_order": "antiferromagnetic"}, "run_times": {"this_property": ["Our DFT code, r²SCAN single point with Bader charges (14 atoms, 416 k-points, spin-polarised): 1.8 min on 16 vCPUs (Intel Xeon)."]}}